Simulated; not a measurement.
{"formula": "Sr2Sn", "space_group": "Pnma", "property": "doping limits", "method": {"name": "r²SCAN supercells of the charged native defects, at one k-point, corrected for their size, and set against HSE06's band edges", "program": "VASP 6.6.1, with our DFT code for the band edges and the permittivity, and pydefect 0.10.1 for the correction", "known_error": "Where two crystals' limits differed by 0.75 eV or more, the one with the lower value had reached the higher measured carrier density in 26 of 26 p-type pairs, mostly against three oxides, and 36 of 47 n-type ones, and in wide gaps the limits can be too hopeful by 0.7 eV or more."}, "notes": ["A limit is the Fermi level at which the first of these native defects costs nothing, and says nothing of whether a dopant dissolves or is shallow."], "caution": "The crystal's structure or ground state is in some doubt; see the notes after the results.", "values": {"host_band_gap_eV": 0.59, "p_type_limit_above_valence_band_eV": -0.52, "n_type_limit_below_conduction_band_eV": null, "growth_for_these_limits": "the best for each doping"}, "structure": {"cell": {"a": 8.462, "b": 5.377, "c": 10.102}, "sites": [["Sr", "4c", 0.0205, 0.25, 0.1793], ["Sr", "4c", 0.1544, 0.25, 0.5745], ["Sn", "4c", 0.2518, 0.25, 0.8941]], "relaxed_in": "r²SCAN", "starting_structure": "a measured one from the Crystallography Open Database"}, "ground_state": {"method": "r²SCAN", "program": "our DFT code", "energy_above_hull_meV_per_atom": 0, "magnetic_order": "none"}, "notes_on_the_results": {"notes": ["The limits are from vacancies of Sr and Sn; interstitial Sr and Sn; the antisites Sn on Sr and Sr on Sn. Net charges are in brackets, with any spin. With its electrons paired, each is taken at its usual charges, or, if it has none, at growing charges of both signs, up to one that is too great for it, and beyond 4 only as far as its ions' full charges lead. Unpaired electrons are tried where one of those states has a level for them. A listed state needn't be the defect's stable one anywhere in the gap, and at a high charge may include carriers that the host traps beside it. The supercell has 48 atoms, and its images lie 13.2 Å apart. There, at one mean-value k-point, away from Γ, VASP relaxed 80 defect structures with PBEsol, and then, with r²SCAN, each defect's best at each charge that it held. A relaxation stops, often at its first step in the second functional, once it is predicted to gain under 4 meV more in the first or 8 meV in the second, and that gain is counted. One that runs out of steps may have up to 50 meV left. The size correction (after Kumagai and Oba) uses a static permittivity of 21 to 25 by axis, from our DFT code's perturbation theory with r²SCAN. That functional gives this crystal a direct gap of only 0.52 eV, so the permittivity is a rough one, from a coarse k-mesh that avoids the points of high symmetry.", "Aligned by the mean electrostatic potential, HSE06's valence-band top lies 0.10 eV below r²SCAN's, and its conduction-band bottom 0.03 eV below r²SCAN's, whose gap is 0.52 eV with the supercell's settings. These values leave out spin–orbit coupling, which narrows the ground state's gap by 0.02 eV. The chemical potentials are bounded by the crystal's competing phases, calculated in our DFT code with r²SCAN at 0 K. Any lower form of its own formula is ignored.", "p-type limit: −0.52 eV, counted from the valence-band top into the gap, and so inside the band. Only with the Fermi level there would the Sn vacancy (3+, spin 1/2) and Sn on Sr (2+) cost nothing. This is in the growth that favours p-type doping most, with chemical potentials, counted from the elements at 0 K, of −0.69 eV for Sr and −0.87 eV for Sn.", "In that growth, with the Fermi level at the valence-band top, the formation energies, in the order in which the donors would pin it, are 1.57 eV for the Sn vacancy (3+, spin 1/2), 1.05 eV for Sn on Sr (2+), 1.30 eV for the Sn vacancy (2+), 3.29 eV for Sr on Sn (4+), 1.67 eV for interstitial Sn (2+), 1.90 eV for interstitial Sr (2+), 2.98 eV for Sr on Sn (3+, spin 1/2), 1.08 eV for Sn on Sr (+, spin 1/2), 3.12 eV for Sr on Sn (2+, spin 1), 1.60 eV for the Sn vacancy (+, spin 1/2), 1.66 eV for interstitial Sn (+, spin 1/2) and 3.62 eV for Sr on Sn (+, spin 1/2). Where a defect costs more at a greater charge, by these energies it never takes that charge with the Fermi level in the gap. Around the Sn vacancy (3+, spin 1/2), its 9 nearest Sr (at first 3.33 to 3.96 Å away) move by up to 0.5 Å outwards and 0.1 Å inwards.", "n-type limit: not settled, since the whole cell rearranged around one form of Sn on Sr (4−), which might pin first. The structures that did settle put it at −0.73 eV or more, counted from the conduction-band bottom into the gap. Only with the Fermi level at that value would the Sr vacancy (2−) cost nothing. This is with chemical potentials, counted from the elements at 0 K, of 0.00 eV for Sr and −2.26 eV for Sn, in equilibrium with elemental Sr.", "In that growth, with the Fermi level at the conduction-band bottom, the formation energies, in the order in which the acceptors would pin it, are 1.46 eV for the Sr vacancy (2−), 1.86 eV for the Sn vacancy (2−), 6.59 eV for Sn on Sr (6−), 4.72 eV for Sn on Sr (4−), 4.07 eV for Sn on Sr (3−, spin 1/2), 3.05 eV for interstitial Sn (2−), 3.66 eV for Sn on Sr (2−), 3.06 eV for interstitial Sn (−, spin 1/2) and 3.51 eV for Sn on Sr (−, spin 1/2). Where a defect costs more at a greater charge, by these energies it never takes that charge with the Fermi level in the gap. Around the Sr vacancy (2−), its 5 nearest Sn (at first 3.48 to 3.96 Å away) move about 0.25 Å outwards, and its 6 nearest Sr (at first 3.95 to 4.15 Å away) move by up to 0.1 Å outwards and 0.4 Å inwards.", "The Sn vacancy (4+), interstitial Sn (4+), interstitial Sn (3+), Sn on Sr (4+), Sn on Sr (3+), Sr on Sn (6+) and Sr on Sn (5+) are left out, since each doesn't hold that charge here, and takes electrons from the valence band or from distant atoms. The Sn vacancy (4−), the Sn vacancy (−), the Sn vacancy (3−), interstitial Sn (4−), interstitial Sn (3−), Sn on Sr (5−), Sr on Sn (2−) and Sr on Sn (−) are left out, since each doesn't hold that charge here, and gives electrons to the conduction band or to distant atoms. Whether a defect holds a charge was tested only in PBEsol or r²SCAN, so a state that is left out might be held with the Fermi level between r²SCAN's band edge and HSE06's. The p-type limit lies beyond r²SCAN's own band edge, so such a state could pin the Fermi level sooner. A hole or an electron in a wide orbital that is made of a band's own states is taken to move with that band's edge from r²SCAN to HSE06. The formation energies above include that change, which is 0.10 eV for the Sn vacancy (3+, spin 1/2) and −0.12 eV for the Sn vacancy (2−).", "The remaining notes are on the crystal's structure and ground state.", "Learned potentials relaxed some other structures of this formula and put them higher, and DFT didn't calculate them, so one may still be lower.", "At its size, the gap in r²SCAN is typically 20 to 40% too narrow, by our tests, and can be under half the real one."]}, "run_times": {"this_property": ["Our DFT code, r²SCAN single point, 2 runs (12 atoms): 14 s (24 k-points) and 25 s (90 k-points) on 4 vCPUs (Intel Xeon).", "Our DFT code, HSE06 single point with band energies (12 atoms, 32 k-points, bands at 2 k-points): 91 s on 32 vCPUs (AMD EPYC).", "Our DFT code, r²SCAN single point with band energies (12 atoms, 54 k-points, bands at 4 k-points): 20 s on 4 vCPUs (Intel Xeon).", "Our DFT code, r²SCAN DFPT permittivity and Born charges with their ground state (12 atoms, 24 k-points): 2.7 min on 16 vCPUs (AMD EPYC).", "Our DFT code, r²SCAN DFPT Γ-point phonons with their ground state (12 atoms, 24 k-points): 6.1 min on 16 vCPUs (AMD EPYC).", "pydefect, finite-size charge corrections, 104 runs: 2 to 3 s each on 4 vCPUs (AMD EPYC), summing to 4.5 min.", "Its runs, timed or not, include those on the perfect crystal, and any on an element, but not those behind its hull of competing phases."]}}